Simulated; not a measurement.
{"formula": "ZnV2O2F8", "space_group": "P-1", "property": "lattice thermal conductivity", "of": {"temperature_K": 600}, "method": {"name": "the phonons' Boltzmann equation with three-phonon, four-phonon and isotope scattering, and wave-like tunnelling between branches, on forces from r²SCAN+rVV10", "program": "The DFT code, phono3py 4.13 and FourPhonon 1.3, with our own scripts for the force constants", "known_error": "In our tests near 300 K, some in PBEsol, crystals that were too anharmonic for this method or had imaginary modes came out at 0.3 to 4 times the measured value."}, "notes": ["The crystal is taken as perfectly ordered, and any mixing of its elements on one kind of site, as in a solid solution, would usually lower the conductivity, and greatly if their masses differ widely.", "An element's sites are numbered in the order in which the structure lists them.", "Wavevectors q are in the reciprocal axes of the conventional cell.", "The remaining notes are on the crystal's structure and ground state.", "In our tests on thirteen oxides of pentavalent V, the gap in r²SCAN was from 13% narrower than the measured one to 30% wider, and more often wider."], "caution": "Some of these results are doubtful; see the notes after them.", "structure": {"cell": {"a": 5.179, "b": 5.351, "c": 6.692, "alpha": 78.01, "beta": 80.04, "gamma": 74.88}, "sites": [["Zn", "1a", 0, 0, 0], ["V", "2i", 0.3657, 0.3536, 0.2285], ["O", "2i", 0.3658, 0.301, 0.4651], ["F", "2i", 0.1, 0.6567, 0.1935], ["F", "2i", 0.1221, 0.1752, 0.195], ["F", "2i", 0.3702, 0.9283, 0.8461], ["F", "2i", 0.3895, 0.4503, 0.8652]], "relaxed_in": "r²SCAN+rVV10", "starting_structure": "a guess, made by putting other elements into another crystal's structure, and relaxing or resizing it with learned potentials"}, "values": {"conductivity_W_per_m_K": null}, "ground_state": {"method": "r²SCAN+rVV10", "program": "dft", "energy_above_hull_meV_per_atom": 0, "magnetic_order": "none"}, "notes_on_the_results": {"notes": ["The conductivity isn't settled, since at 600 K the calculated widths of its phonons are on average 11.0% of their frequencies, and we trust this perturbation theory only up to 8%. Without four-phonon scattering, whose calculated rates are unsure once they are so high, the mean width would be 6.4%. The fitted force constants give no imaginary phonon.", "Much of the heat would pass by tunnelling between modes, which this method overestimates in a crystal of weakly bound layers, chains or molecules. The solution itself came to 1.06 W/(m K), as a mean over directions. That and the figures below may be far off, and count as no values. In our tests, crystals that were too anharmonic mostly came out at 0.4 to 0.9 times their measured conductivities, but CuI at 4 times. The force constants were fitted to the forces in 142 randomly displaced supercells, with Born charges found by perturbation theory with r²SCAN.", "By direction, the solution came to 1.08 W/(m K) along a, 1.40 along b and 0.64 along c, and its principal values are 0.61, 1.06 and 1.51. The lowest lies 2° from the normal to a and b. The lowest isn't settled, since much of it is tunnelling between modes, which this method overestimates across weakly bound layers or chains.", "The heat capacity is 2.87 MJ/(m³ K). In displacements as large as classical thermal motion's, the cubic forces are 24% of the harmonic ones. The strongest bonds set that figure, which says little of a loosely held atom. Over all the modes, most of which carry little heat, the phonons' widths are on average 11.0% of their frequencies, and would be 6.4% without four-phonon scattering. Four-phonon collisions make 34% of the scattering of those that carry the heat.", "Half of the heat is carried by phonons below 54 cm⁻¹, and nine tenths below 569, in a spectrum that reaches 1142 and whose widest gap runs from 729 to 1106. Half is carried by free paths of over 2.3 nm, in modes that hold 1.8% of the heat capacity. Half is carried by phonons that are faster than 2.1 km/s, and half by those that live longer than 1.1 ps. These medians follow whichever modes still carry the heat, so more scattering can raise them.", "By frequency, in steps of 100 cm⁻¹ from zero, the shares of the heat are 70, 9, 5, 2, 1, 5 and 6%, with 1% above 700. By branch, counted from the lowest at each wavevector, the first 6 carry 18, 24, 25, 2, 2 and 1%, and the other 33 together 28%.", "These are the 8 modes with the largest shares of the heat on this mesh of 693 wavevectors, each with its number of equivalent wavevectors, its frequency, speed and lifetime, and their joint share: branch 3 at q = (0, 1/9, 0), ×2, 36 cm⁻¹, 4.9 km/s, 4.4 ps, 2.6%; branch 2 at q = (0, 1/9, 0), ×2, 20 cm⁻¹, 2.9 km/s, 7.2 ps, 1.5%; branch 3 at q = (0, 1/9, 1/7), ×2, 37 cm⁻¹, 4.3 km/s, 3.5 ps, 1.5%; branch 3 at q = (1/11, 0, 0), ×2, 27 cm⁻¹, 4.8 km/s, 3.1 ps, 1.4%; branch 3 at q = (1/11, 0, 1/7), ×2, 27 cm⁻¹, 4.3 km/s, 3.4 ps, 1.4%; branch 3 at q = (0, 0, 1/7), ×2, 19 cm⁻¹, 2.6 km/s, 6.4 ps, 1.1%; branch 3 at q = (1/11, 1/9, 0), ×2, 31 cm⁻¹, 3.9 km/s, 3.1 ps, 1.1%; branch 3 at q = (1/11, 0, −1/7), ×2, 31 cm⁻¹, 4.0 km/s, 2.8 ps, 0.9%. The modes nearest Γ also stand for the longer waves that the mesh misses, so their shares, and those of the lowest frequencies, depend on the mesh. The four-phonon rates are sampled at random, so the lifetime and share of a mode that is scattered mostly that way can be far off.", "It would be 37% higher without four-phonon scattering, the same with one isotope of each element, and 1% lower by relaxation times, which treat every collision as resisting the flow. Tunnelling between modes gives 50% of it, or 0.53 W/(m K), which is left out of the shares of the heat above. Our own correction for the longest sound waves, which phono3py's mesh samples poorly, gives 5% of the conductivity. In grains of 100 nm, whose walls scatter every phonon, it is 1.03 W/(m K), or 97% as much. That includes 0.53 W/(m K) of tunnelling, which was calculated again with the walls' scattering added to the modes' widths. Of the heat in those grains, tunnelling aside, half is carried below 55 cm⁻¹ and nine tenths below 578, and the lowest three branches carry 66%. Tunnelling isn't calculated again for the mean values without four-phonon scattering and with one isotope of each element, but is held at 0.53 W/(m K).", "By the fitted force constants, the lowest optical mode at Γ is 71 cm⁻¹, with 87% of its kinetic energy on F (39% on F1 and 19% on F2) and 11% on O; and the lowest mode of the waves that double the cell, at q = (0, 0, 1/2), is 22 cm⁻¹, moving the atoms mostly along a, with 43% of its kinetic energy on F (11% on F3 and 11% on F2), 29% on V and 19% on Zn. Under 40 cm⁻¹ the fit can be off by tens of cm⁻¹, and can hide a weak instability. A mode can be low because its atoms are heavy, so these shares needn't show which atom is held most loosely.", "At 600 K its phonons are strongly damped. Heat then also shifts their frequencies, which is left out, and can change the value by a third or more.", "In its harmonic spectrum, by frozen waves, a mode at Γ or on the zone's boundary is too soft, beside the calculation's noise, to be sure of its frequency or that it's real.", "The remaining notes are on the crystal's structure and ground state.", "The crystal's relaxation moved far from the starting structure."]}, "run_times": {"this_property": ["Drawing of randomly displaced supercells: 3 s on 4 vCPUs (AMD EPYC).", "r²SCAN+rVV10 single point, 40 runs: from 12 s (39 atoms, 4 k-points) to 21 s (39 atoms, 2×2×2 k-mesh) on 4 vCPUs (AMD EPYC), summing to 11 min.", "r²SCAN+rVV10 single point, 106 runs: from 6 s (39 atoms, 9 k-points) to 19 s (65 atoms, 2×2×2 k-mesh) on 16 vCPUs, summing to 16 min.", "r²SCAN DFPT permittivity and Born charges with their ground state (13 atoms, 60 k-points, further k-points of its own for the field's response): 17 s on 16 vCPUs (AMD EPYC).", "phono3py and FourPhonon, phonon Boltzmann transport with three-phonon scattering and randomly sampled four-phonon processes, after a fit of force constants to given forces (13 atoms, 693 three-phonon q-points): 12 min on 16 vCPUs (AMD EPYC).", "Together these used 8.3 vCPU-hours."]}}